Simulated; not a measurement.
{"formula": "GeSb4S7", "space_group": "P2_1/m", "property": "point defect", "of": {"defect": "interstitial H"}, "method": {"name": "HSE06 supercell at one k-point, with the atoms held where r²SCAN+rVV10 left them after a search in PBEsol, and corrected for its size", "program": "VASP 6.6.1, with our DFT code for the band gap and the permittivities, and pydefect 0.10.1 for the correction", "known_error": "Hydrogen's levels were 0.09 eV from measured ones on average in eight semiconductors."}, "notes": ["Charges from +1 to −1 were calculated, in a supercell of 72 atoms whose images lie 11.3 Å apart. There, at one mean-value k-point, away from Γ, VASP relaxed eleven defect structures with PBEsol, and then, with r²SCAN+rVV10, the best at each charge that the defect held. A relaxation stops, often at its first step in the second functional, once it is predicted to gain under 4 meV more in the first or 8 meV in the second, and that gain is counted. One that runs out of steps may have up to 50 meV left. The size correction (after Kumagai and Oba) uses a static permittivity of 11 to 90 by axis.", "Only its likeliest places were calculated, so a lower one may have been missed. Only the nearest neighbours are listed, so longer bonds may be left out.", "The remaining notes are on the crystal's structure and ground state.", "The gap in r²SCAN+rVV10 is typically 20 to 30% too narrow, by our tests."], "caution": "The crystal's structure or ground state is in some doubt; see the notes after the results.", "values": {"host_band_gap_eV": 1.63, "stable_charges": [1, -1], "transition_levels": [{"charges": "+1/-1", "above_valence_band_eV": 1.15, "below_conduction_band_eV": 0.47}]}, "structure": {"cell": {"a": 11.343, "b": 3.814, "c": 13.97, "beta": 104.97}, "sites": [["Ge", "2e", 0.1377, 0.25, 0.2924], ["Sb", "2e", 0.4245, 0.25, 0.8759], ["Sb", "2e", 0.555, 0.25, 0.613], ["Sb", "2e", 0.8378, 0.25, 0.0272], ["Sb", "2e", 0.8479, 0.25, 0.4515], ["S", "2e", 0.0099, 0.25, 0.6088], ["S", "2e", 0.026, 0.25, 0.8923], ["S", "2e", 0.261, 0.25, 0.4617], ["S", "2e", 0.3926, 0.25, 0.0434], ["S", "2e", 0.5409, 0.25, 0.3172], ["S", "2e", 0.7386, 0.25, 0.7524], ["S", "2e", 0.7467, 0.25, 0.1744]], "relaxed_in": "r²SCAN+rVV10", "starting_structure": "a guess, made by putting other elements into another crystal's structure, and relaxing or resizing it with learned potentials"}, "ground_state": {"method": "r²SCAN+rVV10", "program": "our DFT code", "energy_above_hull_meV_per_atom": 25, "magnetic_order": "none"}, "notes_on_the_results": {"notes": ["VASP then ran HSE06 on three of the defect's structures and on the perfect cell, with the atoms held. Those are the states that were stable in r²SCAN or might become so, and the hybrid hasn't tested any other charge. The valence-band top is the perfect cell's highest level, moved by r²SCAN's step from its k-point to the true top, and the gap of 1.6 eV is HSE06's by our DFT code. These values leave out spin–orbit coupling, which narrows the ground state's gap by 0.03 eV.", "As the Fermi level rises through the gap, the defect's charge goes from +1 to −1. (+1/−1) lies 1.15 eV above the valence-band top and 0.47 eV below the conduction-band bottom. It takes more than one electron at once (negative U), and there the charge 0 lies 0.45 eV higher.", "Counting from the valence-band top, the study from r²SCAN+rVV10's energies, in the same gap, has (+1/−1) at 1.06 eV.", "At a charge of +1, it has 1 S at 1.35 Å. At a charge of −1, it has 1 Sb at 1.74 Å, and one Sb atom has moved 0.9 Å towards it.", "The remaining notes are on the crystal's structure and ground state.", "Learned potentials relaxed some other structures of this formula and put them higher, and DFT didn't calculate them, so one may still be lower."]}, "run_times": {"this_property": ["Our DFT code, r²SCAN single point (24 atoms, 18 k-points): 16 s on 4 vCPUs (AMD EPYC).", "Our DFT code, r²SCAN single point (24 atoms, 72 k-points): 10 s on 16 vCPUs (AMD EPYC).", "Our DFT code, r²SCAN single point with band energies, 3 runs (24 atoms): from 12 s (42 k-points, bands at 4 k-points) to 15 s (18 k-points, bands at 26 k-points) on 16 vCPUs (AMD EPYC), summing to 42 s.", "Our DFT code, HSE06 single point with band energies (24 atoms, 30 k-points, bands at 4 k-points): 5.1 min on 32 vCPUs (AMD EPYC).", "Our DFT code, r²SCAN DFPT Γ-point phonons, permittivity and Born charges with their ground state (24 atoms, 42 k-points, further k-points of its own for the field's response): 3.6 min on 16 vCPUs (AMD EPYC).", "Our DFT code, r²SCAN DFPT Γ-point phonons with their ground state (24 atoms, 160 k-points): 11 min on 16 vCPUs (AMD EPYC).", "pydefect, finite-size charge corrections, 13 runs: 2 to 5 s each on 4 vCPUs (Intel Xeon), summing to 37 s.", "Its runs, timed or not, include those on the perfect crystal, and the semilocal search for the defect's structures."]}}